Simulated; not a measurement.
{"formula": "La2CoCuGa", "space_group": "P2_1/m", "property": "altermagnetism and spin splitting", "method": {"name": "r²SCAN", "program": "dft", "known_error": "Its classing of a given order agreed with a second analysis for all 137 antiferromagnets in our tests, so it is as sure as the calculated order and structure."}, "notes": ["These values belong to the calculated collinear order, which may well not be the real one, and another order would have others.", "The remaining notes are on the crystal's structure and ground state.", "r²SCAN puts the magnetic metals Cr, Fe and Co too low in energy beside many of their compounds, so one that has been made can seem unstable, most of all where that element is among its competing phases.", "r²SCAN can give a metal moments that are too large, or that the real one lacks, and can choose the wrong order."], "values": {"is_altermagnet": false, "largest_spin_moment_within_a_sphere_μB": 1.53}, "structure": {"cell": {"a": 7.951, "b": 4.244, "c": 7.374, "beta": 112.71}, "sites": [["La", "2e", 0.1619, 0.25, 0.379], ["La", "2e", 0.2857, 0.25, 0.9252], ["Co", "2e", 0.9352, 0.25, 0.9439], ["Cu", "2e", 0.5862, 0.25, 0.3474], ["Ga", "2e", 0.5864, 0.25, 0.7087]], "relaxed_in": "r²SCAN", "starting_structure": "a calculated one from the Alexandria database"}, "ground_state": {"method": "r²SCAN", "program": "dft", "energy_above_hull_meV_per_atom": 88, "magnetic_order": "antiferromagnetic"}, "notes_on_the_results": {"notes": ["In the calculated order, spins are parallel out to 6.45 Å, and opposed in all of the Co–Co pairs at 7.32 Å and in all at 7.37 Å. The real crystal's pattern can be another.", "It isn't an altermagnet, since a translation takes one spin's atoms to the other's, which makes the two spins' bands the same at every k-point. None of the orders that were searched is one."]}}